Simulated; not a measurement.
{"formula": "Au3SbS3", "space_group": "R3c", "property": "point defect", "of": {"defect": "As on S's site"}, "method": {"name": "HSE06 supercell at one k-point, with the atoms held where r²SCAN left them after a search in PBEsol, and corrected for its size", "program": "VASP 6.6.1, with our DFT code for the band gap and the permittivities, and pydefect 0.10.1 for the correction"}, "notes": ["Charges from +1 to −3 were calculated, in a supercell of 56 atoms whose images lie 11.0 Å apart. There, at one mean-value k-point, away from Γ, VASP relaxed 16 defect structures with PBEsol, and then, with r²SCAN, the best at each charge that the defect held. A relaxation stops, often at its first step in the second functional, once it is predicted to gain under 4 meV more in the first or 8 meV in the second, and that gain is counted. One that runs out of steps may have up to 50 meV left. The size correction (after Kumagai and Oba) uses a static permittivity of 11.7 to 12.6 by axis.", "Only the nearest neighbours are listed, so longer bonds may be left out.", "The remaining notes are on the crystal's structure and ground state.", "The gap in r²SCAN is typically 20 to 30% too narrow, by our tests."], "caution": "The crystal's structure or ground state is in some doubt; see the notes after the results.", "structure": {"cell": {"a": 10.952, "c": 9.267}, "sites": [["Au", "18b", 0.0628, 0.281, 0], ["Sb", "6a", 0, 0, 0.3147], ["S", "18b", 0.2102, 0.4445, 0.831]], "relaxed_in": "r²SCAN", "starting_structure": "a guess, made by putting other elements into another crystal's structure, and relaxing or resizing it with learned potentials"}, "values": {"host_band_gap_eV": 2.01, "stable_charges": [1, 0, -1], "transition_levels": [{"charges": "+1/0", "above_valence_band_eV": 0.36, "below_conduction_band_eV": 1.64}, {"charges": "0/-1", "above_valence_band_eV": 0.94, "below_conduction_band_eV": 1.07}]}, "ground_state": {"method": "r²SCAN", "program": "our DFT code", "energy_above_hull_meV_per_atom": 3, "magnetic_order": "none"}, "notes_on_the_results": {"notes": ["VASP then ran HSE06 on three of the defect's structures and on the perfect cell, with the atoms held. Those are the states that were stable in r²SCAN or might become so, and the hybrid hasn't tested any other charge. The valence-band top is the perfect cell's highest level, moved by r²SCAN's step from its k-point to the true top, and the gap of 2.0 eV is HSE06's by our DFT code. These values leave out spin–orbit coupling, which narrows the ground state's gap by 0.09 eV.", "As the Fermi level rises through the gap, the defect's charge goes from +1 to 0, then −1. (+1/0) lies 0.36 eV above the valence-band top and 1.64 eV below the conduction-band bottom. (0/−1) lies 0.94 eV above the valence-band top and 1.07 eV below the conduction-band bottom.", "Counting from the valence-band top, the study from r²SCAN's energies, in the same gap, has (+1/0) at 0.49 eV; (0/−1) at 0.96 eV.", "At a charge of −1, it has 2 Au at 2.42 Å and 1 Sb at 2.65 Å, where S had 2 Au at 2.32 Å and 1 Sb at 2.53 Å, and lies 0.3 Å off the site. At a charge of 0, with one unpaired electron and 53% of the atoms' spin on one As and one Au, it has 3 Au at 2.39 to 2.76 Å and 1 Sb at 2.69 Å, where S had 2 Au at 2.32 Å and 1 Sb at 2.53 Å. At a charge of +1, it has 3 Au at 2.37 to 2.65 Å and 1 Sb at 2.75 Å, where S had 2 Au at 2.32 Å and 1 Sb at 2.53 Å, and lies 0.3 Å off the site.", "The remaining notes are on the crystal's structure and ground state.", "Learned potentials relaxed some other structures of this formula and put them higher, and DFT didn't calculate them, so one may still be lower."], "on_the_method": {"known_error": "Only two deep acceptors' levels were checked, which were 0.06 and 0.13 eV deeper than measured."}}, "run_times": {"this_property": ["Our DFT code, r²SCAN single point (14 atoms, 54 k-points): 14 s on 4 vCPUs (Intel Xeon).", "Our DFT code, HSE06 single point with band energies (14 atoms, 54 k-points, bands at 4 k-points): 2.9 min on 16 vCPUs (Intel Xeon).", "Our DFT code, r²SCAN single point with band energies (14 atoms, 4×4×4 k-mesh, bands at 4 k-points): 12 s on 4 vCPUs (Intel Xeon).", "Our DFT code, r²SCAN DFPT Γ-point phonons, permittivity and Born charges with their ground state (14 atoms, 54 k-points, further k-points of its own for the field's response): 61 s on 16 vCPUs (AMD EPYC).", "pydefect, finite-size charge corrections, 17 runs: 2 to 3 s each on 4 vCPUs (AMD EPYC), summing to 49 s.", "Its runs, timed or not, include those on the perfect crystal, and the semilocal search for the defect's structures."]}}